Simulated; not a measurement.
{"formula": "Li2CeSe3", "space_group": "C2/m", "property": "effective masses", "method": {"name": "r²SCAN without spin–orbit coupling or phonons, as the bare bands' conductivity masses, averaged over each edge's carriers at 300 K", "program": "The DFT code and BoltzTraP2 26.3.1", "known_error": "Our tests don't cover masses that fail their checks, or that are from a gap under 0.1 eV."}, "notes": ["Carrier masses, by BoltzTraP2 on the DFT code's bands in r²SCAN without spin–orbit coupling, whose gap is 1.09 eV. They are averaged over the carriers in all of a band edge's valleys at 300 K, with one relaxation time. Below, k is in the reciprocal axes of the conventional cell. The figures in these notes are only a guide, and aren't given as values.", "Values are capped at 50 mₑ. A heavier mass is only rough, and the interpolation's noise can make it far too light.", "The remaining notes are on the crystal's structure and ground state.", "r²SCAN leaves the 4f electron of trivalent Ce at the Fermi level, which can make an insulator a metal. A partly filled 4f shell has several states in r²SCAN, and a calculation can end in one that is up to 0.1 eV per atom above the lowest."], "caution": "Some of these results are doubtful; see the notes after them.", "values": {"electron_mass_mₑ": null, "hole_mass_mₑ": null}, "structure": {"cell": {"a": 7.08, "b": 12.25, "c": 6.821, "beta": 110.32}, "sites": [["Li", "2a", 0, 0, 0], ["Li", "2d", 0, 0.5, 0.5], ["Li", "4g", 0, 0.3323, 0], ["Ce", "4h", 0, 0.1666, 0.5], ["Se", "4i", 0.2456, 0, 0.7547], ["Se", "8j", 0.2476, 0.1689, 0.2499]], "relaxed_in": "r²SCAN", "starting_structure": "a calculated one from the Alexandria database"}, "ground_state": {"method": "r²SCAN", "program": "dft", "energy_above_hull_meV_per_atom": 33, "magnetic_order": "none"}, "notes_on_the_results": {"notes": ["Electrons, whose edge lies at the zone-boundary point k = (0, 0, 0.5): 70 mₑ along a, 70 along b and 800 normal to the ab plane, with a harmonic mean of 100. Their density-of-states mass, with all bands and valleys, is 30.1 mₑ. At the edge's own wavevector, the next band lies 0.07 eV higher. Among the states within 0.1 eV of the edge, that vertical distance falls to zero.", "Holes, whose edge lies at the zone-boundary point k = (0, 1, 0): 1.21 mₑ at 8° from [101], 2.35 along b and 2.67 at 6° from [10−1], with a harmonic mean of 1.84. Their density-of-states mass, with all bands and valleys, is 3.83 mₑ. At the edge's own wavevector, the next band lies 0.31 eV lower. Among the states within 0.1 eV of the edge, that vertical distance falls to about 0.02 eV.", "These masses aren't settled, since they fail our usual checks: the holes' interpolated slopes are too far from the calculated ones.", "The remaining notes are on the crystal's structure and ground state.", "At its size, the gap in r²SCAN is typically 20 to 40% too narrow, by our tests, and can be under half the real one.", "Its Ce comes out tetravalent, with no moment, which is doubtful in a compound without N, O, F or Cl: in our tests Ce was trivalent in all 30 such compounds that had a gap and a measured structure, though most of their formulas ask for that. So the real crystal, if it exists, may have moments on Ce, and then a narrower gap or none, whatever the method's usual error."]}, "run_times": {"this_property": ["r²SCAN single point with band energies, 8 runs (12 atoms, 36 k-points): from 11 s (bands at 64 k-points) to 37 s (bands at 794 k-points) on 16 vCPUs (Intel Xeon), summing to 3.4 min.", "r²SCAN single point with band energies (12 atoms, 36 k-points, bands at 53 k-points): 24 s on 4 vCPUs (Intel Xeon).", "BoltzTraP2, band interpolation and Boltzmann transport (12 atoms, 19 bands, 639 irreducible k-points): 39 s on 4 vCPUs (AMD EPYC).", "Together these used 59 vCPU-minutes."]}}